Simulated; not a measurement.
{"formula": "VN3S2Cl2", "space_group": "P-1", "property": "relaxed structure and formation energy", "method": {"name": "r²SCAN+rVV10", "program": "dft", "known_error": "On crystals of molecules or chains in our tests, it missed measured formation enthalpies by 0.07 eV per atom and volumes by 3% on average. Its competing phases and elements may have used any of our builds. Put on one zero, their energies agreed within 0.13 meV per atom in nine of ten, but about one magnetic run in fifty ended in another state."}, "notes": ["DFT took every step of the relaxation. No distortion of lower symmetry was looked for, except any that an order of spins or orbitals brings, so the crystal may be unstable against one.", "The hull is built from a list of measured and predicted phases of these elements, in the same method. Most of those were relaxed by a learned potential and then loosely by DFT, which in a few left the potential's cell as it was.", "In our tests the cohesive energies of 22 transition metals missed by 0.4 eV per atom on average, and a compound carries its elements' errors in proportion.", "A label such as N1 counts that element's sites, in the structure's order.", "The formation energy is relative to bcc V, N₂ molecules, orthorhombic S₈ and Cl₂ molecules.", "Our list of phases has no other structure of this formula, so none was compared."], "caution": "Some of these results are doubtful; see the notes after them.", "structure": {"cell": {"a": 5.635, "b": 7.306, "c": 7.791, "alpha": 91.24, "beta": 98.18, "gamma": 108.22}, "sites": [["V", "2i", 0.249, 0.0131, 0.1384], ["N", "2i", 0.0619, 0.3633, 0.6415], ["N", "2i", 0.0808, 0.1273, 0.891], ["N", "2i", 0.3506, 0.905, 0.3154], ["S", "2i", 0.2329, 0.307, 0.7961], ["S", "2i", 0.2329, 0.7333, 0.4293], ["Cl", "2i", 0.2602, 0.2908, 0.2748], ["Cl", "2i", 0.3339, 0.7932, 0.9363]], "relaxed_in": "r²SCAN+rVV10", "before_relaxation": {"source": "a calculated one from the Materials Project", "space_group": "P-1", "cell": {"a": 5.796, "b": 7.66, "c": 8.127, "alpha": 90.13, "beta": 98.15, "gamma": 107.59}, "sites": [["V", "2i", 0.2488, 0.0054, 0.1367], ["N", "2i", 0.0583, 0.3578, 0.6499], ["N", "2i", 0.0728, 0.1279, 0.8935], ["N", "2i", 0.3449, 0.8962, 0.3079], ["S", "2i", 0.2207, 0.3, 0.8011], ["S", "2i", 0.2276, 0.7315, 0.4184], ["Cl", "2i", 0.2601, 0.2686, 0.2676], ["Cl", "2i", 0.3422, 0.8068, 0.9383]]}}, "values": {"formation_energy_eV_per_atom": -0.395, "energy_above_hull_meV_per_atom": 325, "cohesive_energy_eV_per_atom": 3.91, "band_gap_eV": 0.91, "gap_is_direct": false, "least_direct_gap_eV": 1.0, "density_g_per_cm3": 2.52, "volume_Å3_per_atom": 18.8, "magnetic_order": "none", "dimensions_of_bonding": 1, "is_polar": false, "nearest_neighbours_Å": {"N–S": 1.58, "V–N": 1.72, "V–Cl": 2.25}, "neighbours": {"V": "3 N (1 at 1.72, 1 at 1.80 and 1 at 2.31 Å, the nearest two 98° apart) and 3 Cl (1 at 2.25, 1 at 2.42 and 1 at 2.49 Å) [VN₃Cl₃ octahedron, uneven bonds, angles 77 to 103°]", "N1": "2 S at 1.58 and 1.60 Å (130° apart)", "N2": "1 S at 1.59 Å and 2 V at 1.80 and 2.31 Å", "N3": "1 S at 1.58 Å and 1 V at 1.72 Å (S–N–V 138°)", "S1 and S2": "2 N at 1.58 to 1.60 Å (110 to 113° apart)", "Cl1": "1 V at 2.25 Å", "Cl2": "2 V at 2.42 and 2.49 Å (103° apart)"}, "shortest_distances_of_other_pairs_Å": {"V–V": 3.24}, "lowest_mixture_of_other_formulas": [{"formula": "N2", "space_group": "P4_2/mnm", "share_of_atoms": 0.375, "formation_energy_eV_per_atom": -0.047, "structure_is_from": "the Materials Project"}, {"formula": "VCl3", "space_group": "C2/m", "share_of_atoms": 0.333, "formation_energy_eV_per_atom": -1.696, "structure_is_by_analogy": true}, {"formula": "VS4", "space_group": "C2/c", "share_of_atoms": 0.208, "formation_energy_eV_per_atom": -0.661, "structure_is_from": "the Materials Project"}, {"formula": "S", "share_of_atoms": 0.083}], "energy_above_that_mixture_meV_per_atom": 325, "lower_form_from_a_second_start": {"space_group": "P-1", "cell": {"a": 5.635, "b": 7.699, "c": 6.852, "alpha": 95.35, "beta": 96.97, "gamma": 98.79}, "sites": [["V", "2i", 0.2362, -0.0206, 0.1533], ["N", "2i", 0.0112, 0.428, 0.741], ["N", "2i", 0.0663, 0.1441, 0.9232], ["N", "2i", 0.3426, 0.8365, 0.3052], ["S", "2i", 0.1844, 0.3341, 0.8789], ["S", "2i", 0.26, 0.6457, 0.3641], ["Cl", "2i", 0.1825, 0.1927, 0.3814], ["Cl", "2i", 0.3788, 0.8272, 0.8719]]}}, "notes_on_the_results": {"notes": ["Through its 3 N and 3 Cl, V shares edges with 2 V. That count leaves out S.", "The strongest bonds, judged by their lengths, form chains, and the shortest contact between those is N–N at 3.16 Å.", "Started from a learned potential's guess instead, DFT relaxes the crystal into another form, with space group P-1 and 18.10 Å³ per atom, which is 3 meV per atom lower.", "Neighbours in that form: V has 3 N (1 at 1.71, 1 at 1.81 and 1 at 2.32 Å, the nearest two 98° apart) and 3 Cl (1 at 2.24, 1 at 2.45 and 1 at 2.47 Å) [VN₃Cl₃ octahedron, uneven bonds, angles 77 to 104°]. N1 has 2 S at 1.58 and 1.60 Å (129° apart). N2 has 1 S at 1.58 Å and 2 V at 1.81 and 2.32 Å. N3 has 1 S at 1.58 Å and 1 V at 1.71 Å (S–N–V 139°). S1 and S2 have 2 N at 1.58 to 1.60 Å (109 to 114° apart). Cl1 has 1 V at 2.24 Å. Cl2 has 2 V at 2.45 and 2.47 Å (103° apart). The shortest V–V distance is 3.26 Å.", "In that form the strongest bonds, judged by their lengths, form chains, and the shortest contact between those is N–Cl at 3.25 Å.", "The other values and the later notes are of the crystal, and not of that form.", "No lower state came from starting with parallel or opposed spins.", "The band gap is indirect, from a point near k = (−0.21, 0.55, 0.18) to a point near k = (−0.53, 0.3, 0.27). The least direct gap lies at a point near k = (−0.2, 0.58, 0.03). Here k is in the reciprocal axes of the conventional cell.", "At its size, the gap in r²SCAN+rVV10 is typically 20 to 40% too narrow, by our tests, and can be under half the real one."]}, "run_times": {"relaxation_and_ground_state": ["r²SCAN+rVV10 single point, 11 runs (16 atoms): from 5 s (48 k-points, light settings) to 19 s (192 k-points) on 16 vCPUs, summing to 2.1 min.", "r²SCAN+rVV10 relaxation, 7 runs (16 atoms): from 8 s (72 k-points, 2 steps) to 50 s (60 k-points, 15 steps) on 16 vCPUs (Intel Xeon), summing to 2.5 min.", "r²SCAN+rVV10 single point with band energies, 2 runs (16 atoms, 80 k-points): 20 s (bands at 62 k-points) and 22 s (bands at 246 k-points) on 16 vCPUs (Intel Xeon).", "Together these used 86 vCPU-minutes."]}}